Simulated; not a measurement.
{"formula": "Sr2LaTa3O11", "space_group": "Immm", "property": "vacancy", "of": {"defect": "La vacancy", "charge": 0}, "method": {"name": "r²SCAN supercell, relaxed in a fixed cell", "program": "dft", "known_error": "In 25 pure metals the vacancy's energy was 0.3 eV from the measured one on average and up to 1.1 eV off, and five vacancies other than O's in compounds with a gap were 0.2 to 1.1 eV too low; no alloy or metallic compound was checked, and of magnetic compounds only two oxides, whose O vacancies were 0.3 and 0.9 eV too high."}, "notes": ["Only the neutral defect was calculated, though in a crystal with a gap a charged one may cost less.", "The values leave out spin–orbit coupling.", "The remaining notes are on the crystal's structure and ground state.", "In a wide-gap oxide of Ti, V, Nb, Ta, Mo or W, the gap in r²SCAN is typically 0 to 15% below the measured edge of absorption, by our tests."], "values": {"formation_energy_with_its_atom_put_in_its_element_eV": null, "element_as": null, "change_of_net_moment_muB": null}, "structure": {"cell": {"a": 3.956, "b": 5.705, "c": 21.598}, "sites": [["Sr", "4i", 0, 0, 0.2962], ["La", "2b", 0, 0.5, 0.5], ["Ta", "2d", 0.5, 0, 0.5], ["Ta", "4i", 0, 0, 0.1356], ["O", "2c", 0.5, 0.5, 0], ["O", "4j", 0.5, 0, 0.1207], ["O", "8l", 0, 0.2366, 0.0596], ["O", "8l", 0, 0.2376, 0.1948]], "relaxed_in": "r²SCAN", "starting_structure": "a calculated one from the Materials Project"}, "ground_state": {"method": "r²SCAN", "program": "dft", "energy_above_hull_meV_per_atom": 24, "magnetic_order": "none"}, "notes_on_the_results": {"notes": ["Its energy isn't settled. Of the 55 atoms over 5.2 Å away, it moves 1 by more than the 0.5 Å that is allowed. The largest such move is Sr's 0.66 Å, so the supercell may be too small for it, or the crystal unstable. In a supercell of 102 atoms that repeats every 11.9 Å, the calculation gave 12.94 eV for the vacancy, against double hcp La (space group P6_3/mmc). The cell's net moment changed by 1.00 μB. A lone vacancy's energy in this crystal may be very different, so nothing here counts as a value. A learned potential (PET-OMat) gave DFT its first guess. Seven further starting structures for DFT had a new bond between two of the vacancy's anions, or one anion moved into the empty site. One of the first kind gave the lowest form."]}, "run_times": {"this_property": ["The learned potential PET-OMat, relaxations of a supercell with a vacancy (101 atoms, 1 defect position): 2.6 min on 16 vCPUs (AMD EPYC).", "r²SCAN relaxation in a fixed cell, 17 runs (8 k-points): from 25 s (101 atoms, 5 steps) to 8.5 min (101 atoms, spin-polarised, 13 steps) on 16 vCPUs, summing to 82 min.", "r²SCAN single point, 19 runs: from 31 s (101 atoms, 8 k-points) to 3.7 min (101 atoms, 8 k-points, spin-polarised) on 16 vCPUs (Intel Xeon), summing to 35 min.", "r²SCAN single point, 2 runs (17 atoms): 19 s (48 k-points) and 36 s (72 k-points) on 4 vCPUs (Intel Xeon).", "Together these used 32 vCPU-hours.", "Its runs, timed or not, include those on the perfect crystal, but not any shared ones behind its element's energy."]}}